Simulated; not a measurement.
{"formula": "CeHf3O8", "space_group": "P1", "property": "surface energy and band edges", "of": {"face": "(1 1 -1)", "terminations": ["O, with 3 O at 0.51 Å beneath it as cut", "O, with O at 0.15 Å, O at 0.26 Å and Hf at 0.80 Å beneath it as cut"]}, "method": {"name": "r²SCAN on a slab", "program": "dft"}, "notes": ["The cut breaks 10.6 Hf–O (2.02 to 2.24 Å) and 4.3 Ce–O (2.28 to 2.39 Å) bonds per nm², for the two new faces together.", "The slab's two sides differ, so its energy and stress are their means, and any pair of numbers is in the order of the terminations.", "The slab is bare and stoichiometric. A learned potential (PET-OMat) chose its cut.", "The values leave out spin–orbit coupling.", "The remaining notes are on the crystal's structure and ground state.", "The gap in r²SCAN is typically 20 to 30% too narrow, by our tests.", "With spin–orbit coupling a gap in r²SCAN is usually too narrow, so it needn't be nearer the real one than the gap without."], "caution": "Some of these results are doubtful; see the notes after them.", "values": {"mean_surface_energy_J_per_m2": null, "ionisation_energy_eV": null, "electron_affinity_eV": null}, "structure": {"cell": {"a": 5.154, "b": 5.175, "c": 5.311, "alpha": 91.42, "beta": 90.39, "gamma": 91.58}, "sites": [["Ce", "1a", 0, 0, 0], ["Hf", "1a", 0.0246, 0.5139, 0.4563], ["Hf", "1a", 0.4815, 0.5132, 0.9538], ["Hf", "1a", 0.4838, 0.0194, 0.513], ["O", "1a", 0.2192, 0.2694, 0.705], ["O", "1a", 0.244, 0.7559, 0.74], ["O", "1a", 0.2951, 0.7592, 0.2535], ["O", "1a", 0.2996, 0.2706, 0.2233], ["O", "1a", 0.6626, 0.1782, 0.8456], ["O", "1a", 0.7218, 0.6904, 0.6495], ["O", "1a", 0.8116, 0.6293, 0.1434], ["O", "1a", 0.8166, 0.1615, 0.365]], "relaxed_in": "r²SCAN", "starting_structure": "an ordered model of a disordered alloy, made by putting other elements into a structure from the Materials Project or the Crystallography Open Database and relaxing it with the learned potential PET-OMat", "slab": {"atoms": 72, "thickness_A": 18.1, "surface_cell": {"a": 7.32, "b": 7.38, "gamma": 60.5}}}, "ground_state": {"method": "r²SCAN", "program": "dft", "energy_above_hull_meV_per_atom": 56, "magnetic_order": "none"}, "notes_on_the_results": {"notes": ["As cut, the slab has an electric field inside, from a polar cut or from charge that passes between its sides, and it wasn't relaxed. Another termination of this face needn't have one. Such a field tilts a slab's levels, and makes its energy depend on its thickness. So its figures are unreliable, and none is given as a value."], "on_the_method": {"known_error": "None applies, since it gives no value."}}, "run_times": {"this_property": ["The learned potential PET-OMat, first guess at the structure, which DFT may not use (12 atoms): 11 s on 4 vCPUs (AMD EPYC).", "The learned potential PET-OMat, screening and relaxations of candidate slabs, 6 runs (at most 128 atoms): from 94 s (1 face) to 5.2 min (12 faces) on 16 vCPUs, summing to 15 min.", "r²SCAN single point, 18 runs: from 18 s (24 atoms, 48 k-points) to 75 min (72 atoms, 64 k-points, cell with vacuum) on 16 vCPUs, summing to 6.7 h.", "r²SCAN single point, 6 runs (12 atoms): from 28 s to 36 s (both of those: 80 k-points) on 4 vCPUs, summing to 3.2 min.", "r²SCAN single point (144 atoms, 40 k-points, cell with vacuum): 2.8 h on 32 vCPUs (AMD EPYC).", "r²SCAN single point (12 atoms, 1,408 k-points): 17 s on one H100 GPU.", "r²SCAN single point with band energies, 2 runs (12 atoms, bands at 1 k-point): 28 s (48 k-points) and 35 s (72 k-points) on 4 vCPUs (AMD EPYC).", "HSE06 single point with band energies (12 atoms, 72 k-points, bands at 3 k-points): 1.7 min on 16 vCPUs (AMD EPYC).", "Together these used 201 vCPU-hours and 17 s of an H100.", "These runs were for 7 cuts of its faces together."]}}